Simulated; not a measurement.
{"formula": "Mg3CdO4", "space_group": "Pmn2_1", "property": "Seebeck coefficient against doping and temperature", "of": {"carriers": "electrons"}, "method": {"name": "Boltzmann equation at a constant relaxation time, on r²SCAN's bands with spin–orbit coupling", "program": "The DFT code and BoltzTraP2 26.3.1", "known_error": "In our only tests with gaps over 1 eV in r²SCAN, on three oxides and TiCoSb, whose gaps reach 2.2 eV, it fell short of all 14 measured coefficients, typically by a third."}, "notes": ["BoltzTraP2 interpolated the bands from 213 k-points that symmetry leaves distinct, and misses further points near the edges by about 2 meV.", "Each mass is that of one parabolic band with as many electrons and the same conductivity or Seebeck coefficient.", "The values without an axis are for grains of all orientations side by side.", "While one sign of carrier conducts, the coefficient depends on how the relaxation time changes with energy, and not on its length. The second set of values has scattering in proportion to the density of states, which in doped crystals missed measurements by more, nearly always falling short, and sometimes had the wrong sign.", "The highest power factor is sought among the dopings of 10¹⁷ to 10²¹ per cm³ that give the coefficient the carriers' own sign, and leave the Fermi level within 0.5 eV of the gap.", "Doping only moves the Fermi level in the static crystal's bands, which is crude at 10²¹ per cm³. Phonon drag and polarons are left out, and whether the crystal can be so doped or so heated isn't calculated.", "The remaining notes are on the crystal's structure and ground state.", "The gap in r²SCAN is typically 20 to 30% too narrow, by our tests."], "caution": "Some of these results are doubtful; see the notes after them.", "values": {"net_doping_per_cm3": [1e+18, 1e+19, 1e+20, 1e+21], "seebeck_coefficient_microvolt_per_K": {"300 K": [-354, -170, -49, null], "600 K": [-445, -252, -93, null], "900 K": [-499, -304, -130, null]}, "seebeck_coefficient_with_scattering_by_density_of_states_microvolt_per_K": {"300 K": [-305, -129, -28, null], "600 K": [-395, -204, -59, null], "900 K": [-447, -253, -88, null]}, "seebeck_coefficient_by_axis_microvolt_per_K": {"a": {"300 K": [-354, -170, -48, null], "600 K": [-445, -251, -93, null], "900 K": [-499, -303, -130, null]}, "b": {"300 K": [-355, -170, -49, null], "600 K": [-445, -252, -93, null], "900 K": [-499, -304, -130, null]}, "c": {"300 K": [-354, -169, -49, null], "600 K": [-445, -252, -93, null], "900 K": [-499, -304, -130, null]}}, "conductivity_over_relaxation_time_1e18_per_ohm_m_s": {"300 K": [0.081, 0.8, 7.4, null], "600 K": [0.078, 0.78, 7.3, null], "900 K": [0.076, 0.75, 7.1, null]}, "conductivity_over_relaxation_time_by_axis_1e18_per_ohm_m_s": {"a": {"300 K": [0.083, 0.82, 7.5, null], "600 K": [0.08, 0.79, 7.4, null], "900 K": [0.077, 0.76, 7.2, null]}, "b": {"300 K": [0.079, 0.78, 7.2, null], "600 K": [0.076, 0.76, 7.1, null], "900 K": [0.074, 0.73, 7.0, null]}, "c": {"300 K": [0.082, 0.81, 7.5, null], "600 K": [0.079, 0.78, 7.3, null], "900 K": [0.076, 0.76, 7.2, null]}}, "fermi_level_above_the_conduction_band_bottom_eV": {"300 K": [-0.04, 0.04, 0.22, null], "600 K": [-0.14, -0.01, 0.21, null], "900 K": [-0.26, -0.07, 0.19, null]}, "conductivity_mass_in_electron_masses": {"300 K": [0.35, 0.35, 0.38, null], "600 K": [0.36, 0.36, 0.39, null], "900 K": [0.37, 0.38, 0.4, null]}, "seebeck_mass_in_electron_masses": {"300 K": [0.34, 0.34, 0.35, null], "600 K": [0.34, 0.34, 0.36, null], "900 K": [0.35, 0.35, 0.36, null]}, "highest_power_factor_over_relaxation_time_1e10_W_per_m_K2_s": {"300 K": 2.4, "600 K": 6.6, "900 K": 12}, "doping_at_that_power_factor_per_cm3": {"300 K": 2e+19, "600 K": 5e+19, "900 K": 9e+19}, "seebeck_coefficient_at_that_power_factor_microvolt_per_K": {"300 K": -135, "600 K": -133, "900 K": -135}, "gap_of_these_bands_eV": 2.77}, "structure": {"cell": {"a": 6.705, "b": 5.798, "c": 5.269}, "sites": [["Mg", "2a", 0, 0.1748, 0], ["Mg", "4b", 0.2488, 0.6642, 0.0006], ["Cd", "2a", 0, 0.8355, 0.5057], ["O", "2a", 0, 0.1978, 0.6256], ["O", "2a", 0, 0.8402, 0.0797], ["O", "4b", 0.2311, 0.3457, 0.127]], "relaxed_in": "r²SCAN", "starting_structure": "a calculated one from the Alexandria database"}, "ground_state": {"method": "r²SCAN", "program": "dft", "energy_above_hull_meV_per_atom": 106, "magnetic_order": "none"}, "notes_on_the_results": {"notes": ["The bands have a gap of 2.77 eV, against a gap of 2.77 eV without spin–orbit coupling.", "Within 0.3 eV of their bottom, the conduction bands have minima at Γ (one valley).", "A null Seebeck coefficient at one doping is where the Fermi level would lie over 0.5 eV beyond the gap, which wasn't calculated.", "The remaining notes are on the crystal's structure and ground state.", "Another structure of this formula, one built by analogy with a form of Ca₃CdO₄, in space group Cmmm, lies 29 meV per atom below the crystal."]}, "run_times": {"this_property": ["r²SCAN+SOC single point with band energies, 3 runs (16 atoms, 48 k-points): from 24 s (bands at 45 k-points) to 43 s (bands at 141 k-points) on 16 vCPUs (AMD EPYC), summing to 97 s.", "BoltzTraP2, band interpolation and Boltzmann transport (16 atoms, 34 bands, 213 irreducible k-points): 10 s on 4 vCPUs (AMD EPYC).", "BoltzTraP2, band interpolation and search for valleys (16 atoms, 34 bands, 213 irreducible k-points): 4 s on 4 vCPUs (AMD EPYC).", "Together these used 27 vCPU-minutes."]}}